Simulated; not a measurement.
{"subject": "a clean grain boundary", "material": "TiO2 (rutile)", "boundary": "(102)[010] symmetric tilt boundary", "method": "Plane-wave PAW DFT in our DFT code, at 0 K, without vibrations or spin–orbit coupling. The cell is a periodic bicrystal of 132 atoms, with two equivalent boundaries about 16 Å apart. r²SCAN relaxed its atoms (to 0.01 eV/Å, from a shaken start in place of the program's test for saddles) and its third vector, with the other two held at r²SCAN's bulk lattice. The boundary's energy is the bicrystal's excess over the perfect crystal, on the same k-points in the plane. The work of separation is the energy to part one boundary into two faces in the same repeat, so it has no plastic work and no larger reconstruction. The faces are as the cut leaves them, and may keep part of the boundary. r²SCAN relaxed the faces on a coarser mesh, and their energy is on the bicrystal's. The values in HSE06 and PBEsol are single points on r²SCAN's structures, scaled evenly to each method's own bulk volume. The bicrystal's mesh has 12 k-points (6 in HSE06), a Gaussian smearing of 0.01 eV is extrapolated to none, and the smooth cutoff's middle is 540 eV in r²SCAN, 510 eV in HSE06 and 510 eV in PBEsol. The search for lower electronic states was on for these energies.", "search": "Potentials only proposed the structures. 1,671 trials, many with annealing, varied the grains' slide and the boundary's number of atoms, in one coincidence cell alone, at the crystal's own composition. Most ran on the learned potential NEP89, and the learned potential PET-MAD ranked the best. The first two searches, which were independent, ended on the same energy. r²SCAN relaxed 3 candidates, and this is the lowest that ended soundly, or the simplest within 0.003 J/m² plus 0.7% of it. The cut is the weakest that the potential found among 57 flat and wavy ones.", "lab_check": "Too few measurements could be compared to pass or fail our energies of oxides' boundaries. The mean error of r²SCAN was 0.83 J/m² for 2 loosely measured polycrystals, MgO and Al₂O₃ (45% of their size). Two or three ordered boundaries stood for each.", "our_tests": "These are of samples from all our crystals. Of 62 boundaries searched again, about three times as long and from other seeds, 4 fell by 3 to 5% in energy and no other by over 1%. In 30, grains 1.7 times as thick changed the energy by 1.3% on average (at most 6.5%), and the excess volume by 0.03 Å (10% of its mean). Relaxing 13 again, with no symmetry and the program's own tolerances and test for saddles, left 12 within 0.5%, while one grain of the other transformed. On six, VASP's r²SCAN was within 3% of our DFT code's in the work of separation, and in the energy within 4%, or 0.003 J/m² for a twin of 0.02.", "doubts": ["Its work of separation is an upper bound, as a larger repeat or a further search may find a weaker cut.", "Some of these results are doubtful; see the notes after them."], "geometry": {"relation": "The upper grain is the lower one turned by 180° about the boundary's normal.", "disorientation_deg": 36, "lower_grain's_directions": {"x": "[010]", "y": "[-201]"}, "r²SCAN_lattice_constants_A": [4.596, 4.596, 2.953], "in_series": ["symmetric tilt about [010], at 36° (the tilt angle, which is 0° on (001))", "twins by 180° about the boundary's normal"]}, "boundary_energy_J_m2": {"r²SCAN": 0.888, "HSE06": 0.909, "PBEsol": 0.811}, "work_of_separation_J_m2": {"r²SCAN": 1.84, "HSE06": 1.59, "PBEsol": 1.68}, "agreement": "The methods agree on the sign of the boundary's energy, and span 11% of r²SCAN's value. The methods agree on the sign of the work of separation, and span 14% of r²SCAN's value.", "r²SCAN_plain_faces": {"about": "r²SCAN relaxed the perfect crystal's slab, 14 Å thick or more and in its smallest repeat, at the flat cut on this plane that the potential found weakest. Where the grains' planes differ, it's the mean of their two slabs. Those faces may be polar, and then lie far above the reconstructed ones that a real crystal would have. The work to those faces is the work of that cleaving less the boundary's energy.", "work_of_cleaving_the_perfect_crystal_J_m2": 3.8, "work_of_separation_to_those_faces_J_m2": 2.91}, "r²SCAN_form": {"about": "A bond joins unlike atoms within 2.48 Å, so any between like atoms go uncounted. An atom is disturbed if its nearest shells, of twelve or more atoms, lie, as a root mean square, over a tenth of the shortest bond from their places in either grain. A hole's radius is the distance from its middle to the nearest nucleus. Counts are for one boundary.", "excess_volume_A3_per_A2": 0.1, "repeat_in_coincidence_cells": 1, "repeat's_area_A2": 44.4, "the_boundary's_plane_is": "no mirror or glide plane", "disturbed_atoms_per_nm2": 54.1, "net_bonds_missing_per_nm2": 4.5, "bonds_cut_in_separation_per_nm2": 13.5, "shortest_distances_A": {"bicrystal": {"O–O": 2.46, "O–Ti": 1.73, "Ti–Ti": 2.87}, "bulk": {"O–O": 2.54, "O–Ti": 1.95, "Ti–Ti": 2.95}}, "roomiest_hole's_radius_A": {"bicrystal": 1.94, "bulk": 1.82}}, "r²SCAN_sites": {"about": "The 12 most disturbed of the boundary's unlike sites, and then the bulk's.", "columns": ["element", "height_over_the_boundary_A", "in_each_repeat", "bonds", "shortest_bond_A", "mean_bond_A", "voronoi_volume_A3", "bader_charge_e"], "rows": [["O", 0.01, 2, 3, 1.88, 1.98, 11.8, -1.19], ["O", 0.9, 2, 3, 1.89, 1.93, 11.4, -1.17], ["Ti", 0.62, 2, 5, 1.79, 1.91, 8.3, 2.29], ["O", 0.67, 2, 3, 1.92, 1.98, 12.4, -1.21], ["O", 1.47, 2, 2, 1.73, 1.91, 12.7, -1.1], ["Ti", 1.02, 2, 6, 1.89, 1.97, 7.9, 2.38], ["Ti", 1.86, 2, 6, 1.85, 1.96, 7.7, 2.36], ["Ti", 2.32, 2, 6, 1.73, 2.0, 8.0, 2.33], ["O", 1.53, 2, 3, 1.87, 1.95, 11.8, -1.19], ["O", 2.2, 2, 3, 1.85, 1.97, 11.6, -1.18], ["O", 2.93, 2, 3, 1.91, 1.94, 11.6, -1.19], ["O", 2.1, 2, 3, 1.79, 1.97, 12.0, -1.16], ["Ti", "bulk", null, 6, 1.95, 1.96, 7.6, 2.38], ["O", "bulk", null, 3, 1.95, 1.96, 11.8, -1.19]]}, "band_edges_eV": {"about": "The bicrystal's levels are of its sampled k-points alone, which can miss their extremes by tenths of an eV, and a level within about 0.05 eV of an edge can't be told from it. The grains' edges are the perfect crystal's, aligned by the potentials at the atoms in their middles, and where the grains differ, the edge nearer to midgap is taken, and their offset alone narrows the cell's gap. A level beyond its edge, or a gap wider than the crystal's, comes from that sampling or the thin grains, and means only that no level was found in the gap there.", "r²SCAN": {"gap": 2.38, "the_perfect_crystal's_gap": 2.22, "highest_filled_level_over_the_valence_edge": -0.08, "lowest_empty_level_over_the_conduction_edge": 0.09}, "HSE06": {"gap": 3.58, "the_perfect_crystal's_gap": 3.41, "highest_filled_level_over_the_valence_edge": -0.09, "lowest_empty_level_over_the_conduction_edge": 0.1}, "PBEsol": {"gap": 2.02, "the_perfect_crystal's_gap": 1.86, "highest_filled_level_over_the_valence_edge": -0.08, "lowest_empty_level_over_the_conduction_edge": 0.1}}, "r²SCAN_other_forms": [{"repeat_in_coincidence_cells": 1, "boundary_energy_J_m2": 0.904, "excess_volume_A3_per_A2": 0.06}, {"repeat_in_coincidence_cells": 1, "boundary_energy_J_m2": 0.916, "excess_volume_A3_per_A2": 0.03}], "r²SCAN_structure": {"about": "The relaxed bicrystal, in Cartesian Å. One boundary lies at z = 15.57, and the other at about -1.", "cell": [[4.596, 0.0, 0.0], [0.0, 9.655, 0.0], [2.257, -4.384, 31.124]], "atoms": ["O 3.06 3.73 0.21", "Ti 4.52 2.44 0.32", "O 3.83 6.28 0.78", "O 1.45 1.34 0.83", "Ti 2.12 5.15 1.16", "O 3.12 9.07 1.41", "O 0.78 3.91 1.50", "Ti 4.51 7.62 1.63", "O 3.75 2.07 2.09", "O 1.45 6.57 2.23", "Ti 2.24 0.85 2.65", "O 3.09 4.73 2.82", "O 0.87 9.20 2.94", "Ti 4.49 3.45 3.22", "O 3.72 7.39 3.47", "O 1.41 2.17 3.65", "Ti 2.32 6.11 3.92", "O 3.18 0.41 4.21", "O 0.85 4.79 4.33", "Ti 4.63 8.75 4.52", "O 3.70 3.05 4.91", "O 1.41 7.42 5.04", "Ti 2.29 1.75 5.40", "O 3.18 5.70 5.60", "O 0.89 0.41 5.75", "Ti 4.64 4.41 6.03", "O 3.70 8.34 6.31", "O 1.41 3.05 6.46", "Ti 2.33 7.05 6.69", "O 3.19 1.33 7.02", "O 0.89 5.68 7.16", "Ti 4.60 0.00 7.44", "O 3.71 3.97 7.72", "O 1.40 8.32 7.86", "Ti 2.26 2.60 8.19", "O 3.19 6.60 8.41", "O 0.90 1.31 8.56", "Ti 4.55 5.24 8.84", "O 3.70 -0.41 9.12", "O 1.42 3.95 9.28", "Ti 2.31 7.91 9.47", "O 3.19 2.23 9.83", "O 0.90 6.61 9.97", "Ti 4.57 0.91 10.35", "O 3.75 4.87 10.55", "O 1.42 -0.41 10.66", "Ti 2.28 3.55 10.95", "O 3.18 7.49 11.22", "O 0.87 2.26 11.41", "Ti 4.70 6.21 11.66", "O 3.72 0.46 11.94", "O 1.50 4.93 12.06", "Ti 2.35 -0.85 12.22", "O 3.15 3.08 12.64", "O 5.45 7.59 12.79", "Ti 4.69 2.03 13.24", "O 3.81 5.74 13.37", "O 1.48 0.58 13.47", "Ti 2.48 4.51 13.72", "O 3.14 -1.34 14.04", "O 5.37 3.38 14.09", "Ti 4.68 7.22 14.55", "O 1.53 5.92 14.66", "O 3.77 1.38 14.90", "Ti 2.35 0.08 14.95", "O 2.72 3.83 15.56", "O 5.31 -1.00 15.58", "Ti 5.67 4.91 16.19", "O 4.25 6.21 16.24", "O 1.90 1.10 16.47", "Ti 3.35 2.38 16.59", "O 2.66 -1.45 17.04", "O 4.88 3.49 17.10", "Ti 5.55 -0.31 17.43", "O 1.95 5.41 17.67", "O 4.21 0.92 17.77", "Ti 3.34 6.86 17.89", "O 2.58 2.76 18.35", "O 4.88 -1.74 18.50", "Ti 5.66 3.99 18.91", "O 1.92 0.10 19.09", "O 4.30 5.29 19.20", "Ti 3.30 1.39 19.50", "O 2.55 -2.56 19.73", "O 4.84 2.66 19.92", "Ti 5.70 -1.26 20.21", "O 2.01 4.42 20.48", "O 4.28 0.03 20.60", "Ti 3.44 5.78 20.78", "O 2.53 1.78 21.18", "O 4.83 -2.60 21.31", "Ti 5.69 3.12 21.64", "O 2.01 -0.88 21.87", "O 4.32 4.42 22.02", "Ti 3.44 0.41 22.32", "O 2.53 6.14 22.57", "O 4.83 1.77 22.72", "Ti 5.72 -2.19 23.00", "O 2.02 3.50 23.28", "O 4.32 -0.87 23.42", "Ti 3.41 4.87 23.67", "O 2.53 0.85 23.98", "O 4.84 6.15 24.13", "Ti 5.76 2.15 24.36", "O 2.02 -1.78 24.68", "O 4.32 3.49 24.82", "Ti 3.42 -0.51 25.22", "O 2.58 5.24 25.40", "O 4.85 0.85 25.52", "Ti 5.75 -3.13 25.79", "O 2.01 2.61 26.08", "O 4.30 -1.82 26.27", "Ti 3.55 3.88 26.50", "O 2.55 -0.02 26.79", "O 4.93 5.17 26.91", "Ti 5.79 1.28 27.09", "O 6.57 -2.64 27.50", "O 4.28 2.52 27.64", "Ti 3.51 -1.59 28.11", "O 2.64 4.35 28.23", "O 4.91 -0.14 28.33", "Ti 5.90 5.58 28.57", "O 6.57 1.79 28.90", "O 4.19 -2.94 28.95", "Ti 3.50 2.89 29.40", "O 4.96 4.17 29.52", "O 2.60 -0.93 29.76", "Ti 5.78 0.36 29.81", "O 6.14 -3.38 30.41", "O 4.14 1.44 30.44", "Ti 4.50 5.19 31.05", "O 3.08 3.89 31.10"]}, "notes_on_the_results": {"doubts": ["In our r²SCAN runs a stack of (101) twins, which is the α-PbO₂ structure, lies below rutile, so a boundary can gain by growing it."]}, "run_times": ["search for the boundary's low forms, on the learned potential NEP89 (in LAMMPS) and the learned potential PET-MAD, 2 runs: 1,279 to 1,395 s each on 16 vCPUs (AMD EPYC).", "r²SCAN relaxation of the bulk, in our DFT code (6 atoms): 9 s on 16 vCPUs (AMD EPYC).", "r²SCAN relaxation of one form of the boundary, with single points of it and of the perfect crystal, in our DFT code, 3 runs (126 to 132 atoms): 179 to 786 s each on 16 vCPUs (AMD EPYC, Intel Xeon).", "r²SCAN single points of the bicrystal and the perfect crystal, in our DFT code, 3 runs (126 to 132 atoms): 295 to 646 s each on 16 vCPUs (AMD EPYC, Intel Xeon).", "search for the weakest cut, on the learned potential PET-MAD (132 atoms): 279 s on 16 vCPUs (AMD EPYC).", "r²SCAN relaxation and single point of the cleaved cell, in our DFT code, 2 runs (60 to 132 atoms): 201 to 444 s each on 16 vCPUs (AMD EPYC, Intel Xeon).", "HSE06 relaxation of the bulk, in our DFT code (6 atoms): 50 s on 16 vCPUs (AMD EPYC).", "HSE06 single points of the bicrystal and the perfect crystal, in our DFT code (132 atoms): 79 s on one H100.", "HSE06 single point of the cleaved cell, in our DFT code (132 atoms): 57 s on one H100.", "PBEsol relaxation of the bulk, in our DFT code (6 atoms): 7 s on 16 vCPUs (AMD EPYC).", "PBEsol single points of the bicrystal and the perfect crystal, in our DFT code (132 atoms): 129 s on 16 vCPUs (AMD EPYC).", "PBEsol single point of the cleaved cell, in our DFT code (132 atoms): 178 s on 16 vCPUs (AMD EPYC).", "search for the perfect crystal's weakest flat cut, on the learned potential PET-MAD (60 atoms): 125 s on 8 vCPUs (AMD EPYC)."]}